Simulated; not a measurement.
{"formula": "Sc4Sn3", "space_group": "I-43d", "property": "Mössbauer parameters", "of": {"nucleus": "119Sn"}, "method": {"name": "r²SCAN", "program": "dft", "known_error": "In our tests its isomer shifts missed 27 measured ones by 0.12 mm/s on average, and its splittings were typically a quarter off, and too large for tin(II)."}, "notes": ["The parameters are for atoms at rest. Velocities are for the γ ray of 23.87 keV. The splitting has the sign of eQVzz, for the excited level's tabulated quadrupole moment Q of −132 mb (Stone, IAEA, INDC(NDS)-0833, 2021).", "The isomer shift is against CaSnO₃ or SnO₂, from the density at the nucleus by a straight line that is fitted to the measured shifts of 27 sites. How well it ranks similar crystals hasn't been tested.", "Spin–orbit coupling is left out, which can move the gradients at and beside Sn. In our tests it moved some heavy elements' by next to nothing, and Bi's in Bi₂Se₃ by over half."], "caution": "The crystal's structure or ground state is in some doubt; see the notes after the results.", "values": {"sites": {"Sn": {"isomer_shift_mm_per_s": 1.84, "quadrupole_splitting_mm_per_s": -0.47, "Vzz_1e21_V_per_m2": 5.62, "asymmetry": 0, "Vzz_axis": "along ⟨100⟩"}}}, "structure": {"cell": {"a": 8.749}, "sites": [["Sc", "16c", 0.0735, 0.0735, 0.0735], ["Sn", "12a", 0.375, 0, 0.25]], "relaxed_in": "r²SCAN", "starting_structure": "a calculated one from the Alexandria database"}, "ground_state": {"method": "r²SCAN", "program": "dft", "energy_above_hull_meV_per_atom": 13, "magnetic_order": "none"}, "notes_on_the_results": {"notes": ["By Löwdin's projections, Sn's valence shell holds 1.46 s and 3.47 p electrons, of which the p orbital along the axis of Vzz holds 1.14 electrons, and the two across it 1.17 each on average. These counts move charge from anions to cations, so they compare only between sites with like neighbours, and to about 0.03 electron. In our tests an imbalance of under 0.2 electron followed the gradient poorly. In a few test crystals an s electron was worth about +3.6 mm/s of shift, and a p electron −0.4.", "The remaining notes are on the crystal's structure and ground state.", "The ground state's bands, in r²SCAN, touch or overlap only slightly, and that functional can close a real gap."]}, "run_times": {"this_property": ["r²SCAN single point with electric field gradients (14 atoms, 9×9×9 k-mesh): 14 s on 16 vCPUs (AMD EPYC).", "r²SCAN single point with electric field gradients (14 atoms, 7×7×7 k-mesh): 21 s on 4 vCPUs (AMD EPYC).", "r²SCAN single point (14 atoms, 7×7×7 k-mesh): 33 s on 4 vCPUs (AMD EPYC).", "Together these used 7.3 vCPU-minutes."]}}